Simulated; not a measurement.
{"formula": "Ca4ZrN4", "space_group": "P-1", "property": "elastic stiffness", "method": {"name": "r²SCAN, from the stresses under strains of about 1% with the atoms relaxed, at 0 K", "program": "dft", "known_error": "In our tests of r²SCAN on semiconductors and insulators without moments, the bulk modulus was typically 6% from the measured one (167 crystals), and the shear modulus 4%, mostly too high (57)."}, "notes": ["The constants are the independent ones, in Voigt's notation, with x along a and y in the plane of a and b.", "The first three moduli are a polycrystal's, as Hill's means of Reuss's and Voigt's bounds, and they give the sound speeds and the Debye temperature. The hydrostatic bulk modulus is a single crystal's, in the limit of zero pressure. The minimum conductivity is Cahill's estimate of what vibrations alone would carry in the same solid fully disordered, at high temperature, and isn't the crystal's.", "An elastically stable crystal can still have unstable vibrations.", "The remaining notes are on the crystal's structure and ground state.", "The gap in r²SCAN is typically 20 to 30% too narrow, by our tests."], "structure": {"cell": {"a": 6.119, "b": 6.119, "c": 9.286, "alpha": 84.52, "beta": 70.74, "gamma": 68.5}, "sites": [["Ca", "2i", 0.0379, 0.248, 0.4049], ["Ca", "2i", 0.2624, 0.2439, 0.9936], ["Ca", "2i", 0.3137, 0.7291, 0.8049], ["Ca", "2i", 0.4498, 0.263, 0.5743], ["Zr", "2i", 0.1074, 0.7202, 0.2348], ["N", "2i", 0.0761, 0.4883, 0.8019], ["N", "2i", 0.1853, 0.0139, 0.6154], ["N", "2i", 0.303, 0.5138, 0.3792], ["N", "2i", 0.3106, 0.8439, 0.0432]], "relaxed_in": "r²SCAN", "starting_structure": "a calculated one from the Materials Project"}, "values": {"bulk_modulus_GPa": 93.1, "shear_modulus_GPa": 43.5, "young_modulus_GPa": 113, "poisson_ratio": 0.3, "elastically_stable": true, "elastic_constants_GPa": {"C11": 163, "C12": 53.4, "C13": 64.2, "C22": 173, "C23": 53.8, "C33": 164, "C44": 31.1, "C55": 40.6, "C66": 49.1, "C14": -4.8, "C15": -9.8, "C16": -5.2, "C24": -5.1, "C25": -1.5, "C26": 1.6, "C34": -6.8, "C35": 5.6, "C36": 11.4, "C45": 9.4, "C46": 1.7, "C56": -0.6}, "density_g_per_cm3": 3.35, "hydrostatic_bulk_modulus_GPa": 92.5, "bulk_modulus_bounds_GPa": [92.5, 93.7], "shear_modulus_bounds_GPa": [40.9, 46.1], "universal_anisotropy_index": 0.64, "bulk_over_shear_modulus": 2.14, "young_moduli_along_x_y_z_GPa": [126, 148, 125], "linear_compressibilities_along_x_y_z_per_TPa": [3.57, 3.6, 3.64], "longitudinal_sound_speed_km_per_s": 6.72, "transverse_sound_speed_km_per_s": 3.61, "mean_sound_speed_km_per_s": 4.03, "debye_temperature_K": 467, "minimum_lattice_thermal_conductivity_W_per_m_K": 1.2}, "ground_state": {"method": "r²SCAN", "program": "dft", "energy_above_hull_meV_per_atom": 0, "magnetic_order": "none"}, "run_times": {"this_property": ["r²SCAN relaxation in a fixed cell for the elastic constants, 4 runs (18 atoms, 75 k-points): from 11 s (4 steps) to 21 s (5 steps) on 16 vCPUs (AMD EPYC), summing to 60 s.", "r²SCAN relaxation in a fixed cell for the elastic constants, 8 runs (18 atoms, 75 k-points): from 30 s (5 steps) to 3.7 min (4 steps) on 4 vCPUs, summing to 9.0 min.", "r²SCAN relaxation in a fixed cell for the elastic constants (18 atoms, 75 k-points, 3 steps): 3 s on one H100 GPU.", "Together these used 52 vCPU-minutes and 3 s of an H100."]}}